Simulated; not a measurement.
{"formula": "NiAlSi", "space_group": "Pnma", "property": "orbital make-up of the electronic states", "method": {"name": "r²SCAN, with Löwdin's projections of the states", "program": "our DFT code", "known_error": "In our tests on 61 crystals, our DFT code and VASP agreed within 0.05 eV on a centre and 1 point on a share nine times in ten, but another choice of orbitals often changes a share by 10 to 60% of itself, and typically moves a centre by 0.1 eV, or by 0.3 for an early metal's d and 0.7 for a metal's p."}, "notes": ["Our DFT code projects the states on free atoms' orbitals, made orthogonal by Löwdin's method, and our own script averages over energy, so counts and shares are approximate.", "A shell's centre is the mean energy of the middle 80% of its filled states, over all its element's atoms, and its marks are the means around their 10% and 90% points. Its count includes its share of the bonds, so a formally empty shell has one too.", "Energies are from the Fermi level, and states are counted down to −12 eV, or −17 for Al 3p and Si 3p. A shell may have gaps between its marks, so its centre is a mean and needn't be a level. Weight in a distant band can pull a mark far out, and the centre too.", "Densities of states are of both spins, and are converged to about 5%, except beside narrow peaks and in dips. Those at the Fermi level are averaged over about 0.1 eV, so beside a steep edge they take in its tail.", "The rest of the states lies in shells that aren't named, such as most elements' outer s, or in no orbital, as between the atoms. Most metals' empty p shells aren't projected on, so their neighbours' counts and shares take in part of that weight."], "structure": {"cell": {"a": 7.802, "b": 3.871, "c": 5.466}, "sites": [["Ni", "4c", 0.1216, 0.25, 0.2337], ["Al", "4c", 0.3743, 0.25, 0.9931], ["Si", "4c", 0.3706, 0.25, 0.4912]], "relaxed_in": "r²SCAN", "starting_structure": "a calculated one from the Alexandria database"}, "values": {"filled_shells": {"Ni 3d": {"electrons_per_atom": 8.9, "centre_eV": -2.81, "lower_mark_eV": -4.4, "upper_mark_eV": -1.5}, "Al 3p": {"electrons_per_atom": 2.2, "centre_eV": -4.23, "lower_mark_eV": -9.6, "upper_mark_eV": -0.7}, "Si 3p": {"electrons_per_atom": 2.9, "centre_eV": -4.04, "lower_mark_eV": -7.8, "upper_mark_eV": -0.8}}, "states_at_the_fermi_level_per_eV_per_atom": 0.3, "mean_states_per_eV_per_atom_in_ranges_from_the_fermi_level": {"−1.5 to 0 eV": 0.46, "−0.3 to 0 eV": 0.32, "0 to 0.3 eV": 0.29, "0 to 1.5 eV": 0.19}, "shares_at_the_fermi_level_percent": {"Si 3p": 33, "Al 3p": 30, "Ni 3d": 22, "the rest": 15}, "states_at_the_fermi_level_per_eV_per_atom_of_its_element": {"Ni 3d": 0.2, "Al 3p": 0.27, "Si 3p": 0.3}}, "ground_state": {"method": "r²SCAN", "program": "our DFT code", "energy_above_hull_meV_per_atom": 29, "magnetic_order": "none"}, "notes_on_the_results": {"notes": ["Within 1.5 eV of the Fermi level the density of states, per eV and atom and averaged over about 0.1 eV, is highest (0.68) at −1.45 eV. Within 1.5 eV of the Fermi level it is lowest (0.14) at +1.10 eV.", "The remaining notes are on the crystal's structure and ground state.", "The crystal lies 29 meV per atom above another structure of this formula, one from Alexandria in space group F-43m."]}, "run_times": {"this_property": ["Our DFT code, r²SCAN single point with density of states (12 atoms, 315 k-points, 1,836-point k-mesh for the density of states): 27 s on 16 vCPUs (Intel Xeon)."]}}